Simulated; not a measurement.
{"formula": "Nb4Sn2C", "space_group": "Pbam", "property": "optical response and colour of a metal", "method": {"name": "r²SCAN", "program": "dft", "known_error": "In our tests on 21 metals, its reflectance near 633 nm missed the measured one by 4 percentage points in the median, but by 19 to 28 in copper, TiN and AuAl₂, and in an earlier test by 38 in VN."}, "notes": ["The spectrum is that of independent particles, without local fields or spin–orbit coupling. The free electrons' damping isn't calculated, but taken as 0.1 eV. The transitions between bands are smeared by 0.1 eV, and their lifetimes, which would smooth peaks and dips, are left out.", "A reflectance is a flat surface's at normal incidence, and the colour is that of its mirror reflection in daylight. They and ε are means over polarisations. The film is free-standing and has that mean ε, and the sunlight is AM1.5G. The sphere is far smaller than the wavelength, and a value for a range is a mean over photon energy.", "The lowest plasmon is taken as the first energy at which ε₁ rises through zero with an ε₂ under 2, or under 5 if that zero is sharp. The strongest peak of energy loss can lie far higher. Over 8 eV ε₁ often grazes zero, so the plasmon can be many eV wide, and another zero could have counted. Its energy hasn't been tested against measurement."], "structure": {"cell": {"a": 7.298, "b": 10.293, "c": 3.318}, "sites": [["Nb", "4g", 0.1658, 0.0793, 0], ["Nb", "4h", 0.1277, 0.8099, 0.5], ["Sn", "4g", 0.0663, 0.366, 0], ["C", "2b", 0, 0, 0.5]], "relaxed_in": "r²SCAN", "starting_structure": "a calculated one from the Alexandria database"}, "values": {"unscreened_plasma_energy_of_free_electrons_eV": 2.75, "least_unscreened_plasma_energy_over_polarisations_eV": 2.27, "polarisation_of_plasmon_and_onset": "along c", "lowest_plasmon_eV": 18.66, "interband_onset_eV": null, "reflectance_percent": {"450 nm": 49, "550 nm": 52, "633 nm": 51, "650 nm": 51}, "permittivity_at_633_nm": {"ε1": 6.8, "ε2": 22}, "interband_ε2": {"0.5 eV": 50, "0.75 eV": 38, "1 eV": 32, "1.25 eV": 27, "1.5 eV": 22, "2 eV": 22, "3 eV": 16, "5 eV": 12}, "colour_CIELAB": {"L*": 77, "a*": -2, "b*": 3, "C*": 4}, "sunlight_absorbed_by_an_opaque_piece_percent": 46, "daylight_through_a_10_nm_film_percent": 21, "width_of_hyperbolic_range_eV": 0.0, "absorption_of_a_small_sphere_in_water_um2_per_um3": {"400 to 700 nm": 13, "700 to 1350 nm": 4.9}, "mean_interband_ε2_from_800_to_2500_nm": 33}, "ground_state": {"method": "r²SCAN", "program": "dft", "energy_above_hull_meV_per_atom": 47, "magnetic_order": "none"}, "notes_on_the_results": {"notes": ["The free electrons' plasma energy is 2.75 eV (2.3 along a, 2.9 along b and 3.0 along c). The plasmon is given for light polarised along c, where the crystal conducts best. That polarisation's ε₁ first rises through zero at 0.93 eV, but with an ε₂ of 30 that is too damped to count as a plasmon. The lowest zero that is sharp, or has little loss, is the plasmon at 18.66 eV.", "For light polarised along c, the ε₂ of the transitions between bands is already over 1 at 0.3 eV, the lowest energy that is looked at, so no onset is given. A clear window, in which it stays under 1 just above the plasmon, is looked for only where the plasmon lies under 5 eV.", "At 633 nm, depending on the polarisation, it reflects 51% along a, 54% along b and 50% along c, a contrast of 4 points.", "The absorption of a small sphere of it in water has no strong, clear peak between 0.5 and 5 eV, but rises to 38 μm² per μm³ by 5 eV. The sphere's plasmon needs ε₁ near −3.5 and a small ε₂.", "From 3.23 eV to 4.55 eV, ε₁ is negative for one polarisation and positive for another, and that is the widest of several such stretches. But to count as hyperbolic it has to be larger in size than ε₂ in both, and no such range is 0.05 eV wide. Within that stretch it comes nearest at 4.16 eV, where ε is −1.7 + 12i along a, 2.4 + 10i along b and 4.0 + 14i along c."]}, "run_times": {"this_property": ["r²SCAN single point with independent-particle optics (14 atoms, 240 k-points, 120-point k-mesh for the optics, 200 bands, k·p interpolation between the k-points): 1.8 min on 4 vCPUs (AMD EPYC)."]}}